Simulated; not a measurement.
{"formula": "SrAg3Rh4O12", "space_group": "Im-3", "property": "relaxed structure and formation energy", "method": {"name": "r²SCAN", "program": "dft", "known_error": "On oxides and halides in our tests, it missed measured formation enthalpies by 0.07 eV per atom and volumes by 1% on average. Its competing phases and elements may have used any of our builds. Put on one zero, their energies agreed within 0.13 meV per atom in nine of ten, but about one magnetic run in fifty ended in another state."}, "notes": ["A learned potential took the relaxation's first steps, and DFT finished it. No distortion of lower symmetry was looked for, except any that an order of spins or orbitals brings, so the crystal may be unstable against one.", "The hull is built from a list of measured and predicted phases of these elements, in the same method. Most of those were relaxed by a learned potential and then loosely by DFT, which in a few left the potential's cell as it was.", "In our tests the cohesive energies of 22 transition metals missed by 0.4 eV per atom on average, and a compound carries its elements' errors in proportion.", "The states at the Fermi level are averaged over about 0.1 eV.", "The formation energy is relative to fcc Ag, fcc Sr (ferromagnetic in r²SCAN, unlike the real metal; the moments lower that metal by about 8 meV per Sr atom), fcc Rh and O₂ molecules.", "Our list of phases has no other structure of this formula, so none was compared.", "Without a U, r²SCAN can turn an insulating oxide or halide with moments into a metal.", "r²SCAN can give a metal moments that are too large, or that the real one lacks, and can choose the wrong order."], "caution": "Some of these results are doubtful; see the notes after them.", "values": {"formation_energy_eV_per_atom": -0.945, "energy_above_hull_meV_per_atom": 19, "cohesive_energy_eV_per_atom": 4.26, "band_gap_eV": 0.0, "states_at_fermi_level_per_eV_per_atom": 0.34, "unenhanced_sommerfeld_coefficient_mJ_per_K2_per_mol_of_atoms": 0.79, "density_g_per_cm3": 7.67, "volume_Å3_per_atom": 10.99, "magnetic_order": "ferromagnetic", "kind_of_order_is_decided_in_this_method": false, "net_moment_μB_per_formula_unit": 0.77, "dimensions_of_bonding": 3, "is_polar": false, "nearest_neighbours_Å": {"Rh–O": 2.01, "Ag–O": 2.03, "Sr–O": 2.65}, "neighbours": {"Ag": "8 O (4 at 2.03 and 4 at 2.88 Å) [AgO₄ square, angles 83 to 97°; 4 more O at 3.35 Å]", "Sr": "12 O at 2.65 Å [SrO₁₂ icosahedron]", "Rh": "6 O at 2.01 Å [RhO₆ octahedron]", "O": "2 Rh at 2.01 Å, 2 Ag at 2.03 and 2.88 Å and 1 Sr at 2.65 Å"}, "shortest_distances_of_other_pairs_Å": {"Ag–Rh": 3.29, "Sr–Rh": 3.29, "Ag–Ag": 3.8, "Ag–Sr": 3.8, "Rh–Rh": 3.8}, "lowest_mixture_of_other_formulas": [{"formula": "RhO2", "space_group": "P4_2/mnm", "share_of_atoms": 0.6, "formation_energy_eV_per_atom": -0.956, "structure_is_from": "the Materials Project"}, {"formula": "SrAg3O4", "space_group": "Pm-3n", "share_of_atoms": 0.4, "formation_energy_eV_per_atom": -0.976, "structure_is_from": "OQMD"}], "energy_above_that_mixture_meV_per_atom": 19}, "structure": {"cell": {"a": 7.604}, "sites": [["Ag", "6b", 0, 0.5, 0.5], ["Sr", "2a", 0, 0, 0], ["Rh", "8c", 0.25, 0.25, 0.25], ["O", "24g", 0, 0.1779, 0.3001]], "relaxed_in": "r²SCAN", "before_relaxation": {"source": "a calculated one from the Open Quantum Materials Database", "space_group": "Im-3", "cell": {"a": 7.662}, "sites": [["Ag", "6b", 0, 0.5, 0.5], ["Sr", "2a", 0, 0, 0], ["Rh", "8c", 0.25, 0.25, 0.25], ["O", "24g", 0, 0.1772, 0.296]]}}, "notes_on_the_results": {"notes": ["Through its 8 O, Ag shares edges with 4 Ag, 2 Sr and 8 Rh, and corners with 4 Sr. Through its 12 O, Sr shares faces with 8 Rh, edges with 6 Ag, and corners with 12 Ag. Through its 6 O, Rh shares faces with 2 Sr, edges with 6 Ag, and corners with 6 Rh (Rh–O–Rh 141°).", "The magnetic order is undecided, since the lowest states are too close to rank with confidence."]}, "run_times": {"relaxation_and_ground_state": ["The learned potential PET-MAD, first guess at the structure, which DFT may not use (20 atoms): 10 s on 4 vCPUs (AMD EPYC).", "r²SCAN single point, 5 runs (20 atoms): from 10 s (5×5×5 k-mesh, light settings) to 25 s (5×5×5 k-mesh, spin-polarised, light settings) on 4 vCPUs (Intel Xeon), summing to 85 s.", "r²SCAN single point, 7 runs: from 5 s (20 atoms, 5×5×5 k-mesh, spin-polarised, light settings) to 44 s (40 atoms, 54 k-points, spin-polarised, light settings) on 16 vCPUs, summing to 2.2 min.", "r²SCAN relaxation (20 atoms, 6×6×6 k-mesh, spin-polarised, 5 steps): 14 s on 16 vCPUs (Intel Xeon).", "r²SCAN single point with band energies, 2 runs (20 atoms, 8×8×8 k-mesh, spin-polarised): 24 s (bands at 9 k-points) and 31 s (bands at 57 k-points) on 16 vCPUs (Intel Xeon).", "Together these used 61 vCPU-minutes."]}}